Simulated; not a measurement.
{"formula": "PrAs", "space_group": "Fm-3m", "property": "relaxed structure and ground state", "method": {"name": "LAK", "program": "VASP 6.6.1", "in_general": "The crystal is relaxed with density functional theory in VASP, a plane-wave PAW code, using LAK, a meta-GGA functional, with spin. DFT starts from a learned potential's guess (PET-MAD or PET-OMat) where that lies near the starting structure, and from the starting structure too where the guess goes far. A few collinear magnetic orders are tried wherever a moment survives, and the relaxation keeps the starting symmetry unless such an order lowers it. All this is at 0 K, for perfectly ordered crystals, without zero-point energy, spin–orbit coupling, a Hubbard U or long-range dispersion forces. VASP gives the energies, forces and stresses, and our own optimiser moves the atoms and the cell, with the stress corrected for the finite cutoff.", "caveats": ["Holding 4f in the core can leave false steps in formation energy against La and Lu, which keep it in the valence. We haven't measured them in LAK. A frozen 4f shell overstates the lanthanides' contraction. In our r²SCAN tests against measured cells, insulators' volumes were typically 2% too large with Pr or Nd and 1 to 2% too small with Dy to Tm, against 0.5% too large with Y, La or Lu.", "Our PAW files hold the 4f electrons of Pr in the core, as those of a trivalent ion, so its 4f moments and levels are left out unless a method treats that shell by name."]}, "notes": ["Pr is calculated as trivalent, with its 4f electrons held in the core, so their moment and levels are left out.", "Holding 4f in the core can leave false steps in formation energy against La and Lu, which keep it in the valence. We haven't measured them in LAK. A frozen 4f shell overstates the lanthanides' contraction. In our r²SCAN tests against measured cells, insulators' volumes were typically 2% too large with Pr or Nd and 1 to 2% too small with Dy to Tm, against 0.5% too large with Y, La or Lu."], "structure": {"cell": {"a": 6.175}, "sites": [["Pr", "4a", 0, 0, 0], ["As", "4b", 0.5, 0.5, 0.5]], "relaxed_in": "LAK", "starting_structure": "a measured one from the Crystallography Open Database", "before_relaxation": {"space_group": "Fm-3m", "cell": {"a": 5.997}, "sites": [["Pr", "4a", 0, 0, 0], ["As", "4b", 0.5, 0.5, 0.5]]}}, "values": {"volume_Å3_per_atom": 29.43, "density_g_per_cm3": 6.09, "formation_energy_eV_per_atom": -1.638, "band_gap_eV": 0.0, "magnetic_order_without_4f_moments": "none"}, "measured": ["Measured at an unlisted temperature: a = 5.997 Å (Wyckoff, Crystal Structures, volume 1, 1963; COD 9008698). The relaxed volume is 9.2% larger."], "notes_on_the_results": {"notes": ["Relaxed PrAs: space group Fm-3m, 2 atoms in the primitive cell, 29.43 Å³ per atom, 6.09 g/cm³", "Neighbours: Pr has 6 As at 3.09 Å [PrAs₆ octahedron]. As has 6 Pr at 3.09 Å.", "Formation energy: −1.638 eV per atom, from double hcp Pr (space group P6_3/mmc, with weak antiferromagnetic 5d moments in LAK) and grey As (space group R-3m).", "Magnetism: no moments. No lower state came from starting with parallel spins. Pr's 4f moment is left out, since its 4f electrons are held in the core.", "Band gap (LAK): none, as the valence and conduction bands overlap, by at least 0.28 eV. The density of states at the Fermi level, averaged over about 0.1 eV, is 0.06 per eV per atom."]}, "run_times": {"this_calculation": ["VASP, LAK single point, 3 runs (2 atoms, light settings): from 12 s (9×9×9 k-mesh) to 29 s (9×9×9 k-mesh, spin-polarised) on 4 vCPUs (AMD EPYC), summing to 62 s.", "The learned potential PET-OMat, finite-difference Hessian to precondition DFT's relaxation, 2 runs (2 atoms): 10 to 13 s each on 4 vCPUs (AMD EPYC).", "VASP, LAK relaxation, 2 runs (2 atoms, 3 steps): 51 s (1,024 k-points) and 74 s (12×12×12 k-mesh) on 4 vCPUs (AMD EPYC).", "VASP, LAK single point with band energies (2 atoms, 9×9×9 k-mesh, bands at 311 k-points): 1.9 min on 4 vCPUs (AMD EPYC).", "Together these used 22 vCPU-minutes."]}}